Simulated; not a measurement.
{"formula": "SiCCl3F3", "space_group": "C2/m", "property": "relaxed structure and formation energy", "method": {"name": "r²SCAN+rVV10", "program": "dft", "known_error": "On crystals of molecules or chains in our tests, it missed measured formation enthalpies by 0.07 eV per atom and volumes by 3% on average; but in 131 F-rich crystals, r²SCAN+rVV10, mostly without a U, made every volume smaller than the measured one, by 6% on average. Its competing phases and elements may have used any of our builds. Put on one zero, their energies agreed within 0.13 meV per atom in nine of ten, but about one magnetic run in fifty ended in another state."}, "notes": ["A learned potential took the relaxation's first steps, and DFT finished it. No distortion of lower symmetry was looked for, except any that an order of spins or orbitals brings, so the crystal may be unstable against one.", "The hull is built from a list of measured and predicted phases of these elements, in the same method. Most of those were relaxed by a learned potential and then loosely by DFT, which in a few left the potential's cell as it was.", "The cohesive energy is relative to free atoms, and not to free molecules.", "A label such as Cl1 counts that element's sites, in the structure's order.", "Our list of phases has no other structure of this formula, so none was compared.", "In a crystal of molecules, the gap in r²SCAN+rVV10 was typically 35 to 45% narrower than by G₀W₀ in our tests."], "values": {"formation_energy_eV_per_atom": -1.593, "energy_above_hull_meV_per_atom": 336, "cohesive_energy_eV_per_atom": 3.98, "band_gap_eV": 6.77, "gap_is_direct": true, "least_direct_gap_eV": 6.77, "density_g_per_cm3": 2.1, "volume_Å3_per_atom": 20.1, "magnetic_order": "none", "dimensions_of_bonding": 0, "is_polar": false, "nearest_neighbours_Å": {"C–F": 1.35, "Si–C": 1.92, "Si–Cl": 2.01}, "neighbours": {"Si": "1 C at 1.92 Å and 3 Cl (2 at 2.01 and 1 at 2.02 Å) [SiCCl₃ tetrahedron]", "C": "3 F at 1.35 Å and 1 Si at 1.92 Å", "Cl1": "1 Si at 2.02 Å", "Cl2": "1 Si at 2.01 Å", "F1": "1 C at 1.35 Å", "F2": "1 C at 1.35 Å"}, "lowest_mixture_of_other_formulas": [{"formula": "SiF4", "space_group": "I-43m", "share_of_atoms": 0.469, "formation_energy_eV_per_atom": -3.401, "structure_is_from": "the Materials Project"}, {"formula": "C2Cl6", "space_group": "Pnma", "share_of_atoms": 0.333, "formation_energy_eV_per_atom": -0.301, "structure_is_from": "the Materials Project"}, {"formula": "SiCl4", "space_group": "P2_1/c", "share_of_atoms": 0.156, "formation_energy_eV_per_atom": -1.5, "structure_is_from": "the Materials Project"}, {"formula": "C", "share_of_atoms": 0.042}], "energy_above_that_mixture_meV_per_atom": 336}, "measured": ["Measured at an unlisted temperature: a = 11.644 Å, b = 9.383 Å, c = 6.227 Å and β = 92.72° (Zeitschrift für Naturforschung B 64, 83, 2009; COD 7221523). The relaxed volume is 5.4% smaller. In the measured cell, the relaxed fractional coordinates put every atom within 0.11 Å of its measured place.", "Measured: volume 21.24 Å³/atom (diffraction)."], "structure": {"cell": {"a": 11.59, "b": 9.191, "c": 6.051, "beta": 94}, "sites": [["Si", "4i", 0.1907, 0, 0.1776], ["C", "4i", 0.3541, 0, 0.2601], ["Cl", "4i", 0.1702, 0, 0.8441], ["Cl", "8j", 0.1242, 0.1816, 0.3049], ["F", "4i", 0.3744, 0, 0.483], ["F", "8j", 0.093, 0.3819, 0.8173]], "relaxed_in": "r²SCAN+rVV10", "before_relaxation": {"source": "a measured one from the Crystallography Open Database", "space_group": "C2/m", "cell": {"a": 11.644, "b": 9.383, "c": 6.227, "beta": 92.72}, "sites": [["Si", "4i", 0.1917, 0, 0.182], ["C", "4i", 0.3542, 0, 0.2592], ["Cl", "4i", 0.1727, 0, 0.8611], ["Cl", "8j", 0.1246, 0.1759, 0.3062], ["F", "4i", 0.3704, 0, 0.4735], ["F", "8j", 0.0946, 0.3852, 0.8157]]}}, "notes_on_the_results": {"notes": ["Its volume ends 5% smaller than in the measured structure from which it began. The calculation leaves out thermal and zero-point expansion.", "The strongest bonds, judged by their lengths, form separate SiCCl₃F₃ groups, and the shortest contact between those is F–F at 2.90 Å.", "The formation energy is relative to diamond Si, graphite, Cl₂ molecules and F₂ molecules.", "No moments survive from a start with parallel spins.", "The band gap is direct, at the zone-boundary point k = (1, 0, −0.5). Here k is in the reciprocal axes of the conventional cell."]}, "run_times": {"relaxation_and_ground_state": ["r²SCAN+rVV10 single point (16 atoms, 30 k-points, spin-polarised): 24 s on 4 vCPUs (Intel Xeon).", "r²SCAN+rVV10 relaxation, 2 runs (16 atoms): 15 s (120 k-points, 2 steps) and 17 s (30 k-points, 11 steps) on 16 vCPUs (Intel Xeon).", "r²SCAN+rVV10 single point with band energies, 3 runs (16 atoms, 30 k-points): from 7 s (bands at 40 k-points) to 12 s (bands at 76 k-points) on 16 vCPUs (Intel Xeon), summing to 28 s.", "Together these used 18 vCPU-minutes."]}}